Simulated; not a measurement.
{"formula": "AuCrGeSe3", "space_group": "Cmcm", "property": "a calculation that gave no result", "of": {"calculation": "magnetocrystalline anisotropy", "settings": {"functional": "r2SCAN", "self-consistent": false}}, "method": {"name": "magnetocrystalline anisotropy, for the crystal as relaxed in r²SCAN", "program": "dft"}, "notes": ["The remaining notes are on the crystal's structure and ground state.", "r²SCAN can choose the wrong magnetic order, or give one to a crystal that really has none."], "caution": "The crystal's structure or ground state is in some doubt; see the notes after the results.", "structure": {"cell": {"a": 3.75, "b": 13.601, "c": 10.141}, "sites": [["Au", "4c", 0, 0.3287, 0.25], ["Cr", "4a", 0, 0, 0], ["Ge", "4c", 0, 0.6811, 0.25], ["Se", "4c", 0, 0.0467, 0.25], ["Se", "8f", 0, 0.3736, 0.0152]], "relaxed_in": "r²SCAN", "starting_structure": "a calculated one from the Open Quantum Materials Database"}, "ground_state": {"method": "r²SCAN", "program": "dft", "energy_above_hull_meV_per_atom": 81, "magnetic_order": "antiferromagnetic"}, "notes_on_the_results": {"notes": ["The anisotropy is not settled, since spin–orbit coupling cants the spins or mixes the levels too strongly for second variation to hold. Second variation gives K = 11.01 MJ/m³, which isn't given as a value. Spin–orbit coupling is added to the collinear state by second variation. In r²SCAN the spin moments within atomic spheres are Cr ±2.94, Se2 ±0.07 μB. Without spin–orbit coupling, and on a rough k-mesh, the gap is about 0.5 eV. The finest k-mesh has 256 points, with 275 empty bands and a smearing of 0.05 eV.", "The remaining notes are on the crystal's structure and ground state.", "Without a U, the gap in r²SCAN of a compound with moments on an open d shell can be several times too narrow."]}, "run_times": {"this_calculation": ["r²SCAN single point with force-theorem magnetic anisotropy, 2 runs (24 atoms, 32 k-points, spin-polarised): 1.7 min and 17 min (256-point k-mesh for the non-self-consistent bands) on 16 vCPUs (AMD EPYC).", "pymatgen, Ewald sums of magnetic dipoles: 1 s on 4 vCPUs (AMD EPYC).", "Together these used 5.0 vCPU-hours."]}}